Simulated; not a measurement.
{"formula": "La8Zn2Sn", "space_group": "C2/m", "property": "relaxed structure and formation energy", "method": {"name": "r²SCAN", "program": "dft", "known_error": "On alloys and other crystals with few anions or none in our tests, it missed measured formation enthalpies by 0.05 eV per atom and volumes by 1.5% on average. Its competing phases and elements may have used any of our builds. Put on one zero, their energies agreed within 0.13 meV per atom in nine of ten, but about one magnetic run in fifty ended in another state."}, "notes": ["A learned potential took the relaxation's first steps, and DFT finished it. No distortion of lower symmetry was looked for, except any that an order of spins or orbitals brings, so the crystal may be unstable against one.", "The values with spin–orbit coupling rest on a further run, with no atom moved. All the others leave it out.", "The hull is built from a list of measured and predicted phases of these elements, in the same method. Most of those were relaxed by a learned potential and then loosely by DFT, which in a few left the potential's cell as it was.", "The states at the Fermi level are averaged over about 0.1 eV.", "A label such as La1 counts that element's sites, in the structure's order.", "The formation energy is relative to double hcp La, hcp Zn and grey Sn.", "Our list of phases has no other structure of this formula, so none was compared.", "r²SCAN puts grey tin, the reference for Sn, about 0.1 eV per atom too far below white tin, the metal (against the real difference in Mehl et al., arXiv:2010.07168). So a metal's formation energy can be about 0.1 eV too high for each Sn atom, as our fit to measured intermetallics also finds, with a wide scatter. That changes its energy above the hull only where elemental Sn is a competing phase."], "values": {"formation_energy_eV_per_atom": -0.298, "energy_above_hull_meV_per_atom": 36, "cohesive_energy_eV_per_atom": 3.72, "band_gap_eV": 0.0, "states_at_fermi_level_per_eV_per_atom": 0.94, "unenhanced_sommerfeld_coefficient_mJ_per_K2_per_mol_of_atoms": 2.21, "density_g_per_cm3": 6.51, "volume_Å3_per_atom": 31.53, "magnetic_order": "none", "formation_energy_with_spin_orbit_eV_per_atom": -0.298, "band_gap_with_spin_orbit_eV": 0.0, "states_at_fermi_level_with_spin_orbit_per_eV_per_atom": 0.94, "dimensions_of_bonding": 3, "is_polar": false, "nearest_neighbours_Å": {"La–Zn": 2.96, "La–Sn": 3.41}, "neighbours": {"La1": "2 Zn at 3.11 Å, 9 La at 3.36 to 3.94 Å and 1 Sn at 3.45 Å", "La2": "3 Zn (1 at 2.96 and 2 at 3.64 Å), 1 Sn at 3.41 Å and 8 La at 3.50 to 4.01 Å [distorted cuboctahedron]", "La3": "3 Zn (1 at 3.13 and 2 at 3.43 Å), 8 La at 3.60 to 4.01 Å and 2 Sn at 4.00 Å", "La4": "1 Zn at 3.17 Å, 9 La at 3.36 to 3.96 Å and 2 Sn at 3.47 Å", "Zn": "9 La at 2.96 to 3.64 Å", "Sn": "12 La (8 at 3.41 to 3.47 and 4 at 4.00 Å) [distorted cuboctahedron]"}, "lowest_mixture_of_other_formulas": [{"formula": "La2Zn", "space_group": "I4/mmm", "share_of_atoms": 0.545, "formation_energy_eV_per_atom": -0.242, "structure_is_by_analogy": true}, {"formula": "La3Sn", "space_group": "Pm-3m", "share_of_atoms": 0.364, "formation_energy_eV_per_atom": -0.556, "structure_is_from": "the Materials Project"}, {"formula": "La", "share_of_atoms": 0.091}], "energy_above_that_mixture_meV_per_atom": 36}, "structure": {"cell": {"a": 18.453, "b": 5.045, "c": 8.318, "beta": 116.36}, "sites": [["La", "4i", 0.0887, 0, 0.4622], ["La", "4i", 0.1791, 0, 0.9722], ["La", "4i", 0.3197, 0, 0.7178], ["La", "4i", 0.4635, 0, 0.2406], ["Zn", "4i", 0.3154, 0, 0.3372], ["Sn", "2a", 0, 0, 0]], "relaxed_in": "r²SCAN", "before_relaxation": {"source": "a calculated one from the Alexandria database", "space_group": "C2/m", "cell": {"a": 18.264, "b": 5.067, "c": 8.278, "beta": 115.19}, "sites": [["La", "4i", 0.0914, 0, 0.4619], ["La", "4i", 0.1777, 0, 0.9633], ["La", "4i", 0.322, 0, 0.7268], ["La", "4i", 0.4624, 0, 0.2418], ["Zn", "4i", 0.3104, 0, 0.336], ["Sn", "2a", 0, 0, 0]]}}, "notes_on_the_results": {"notes": ["No lower state came from starting with parallel or opposed spins."]}, "run_times": {"relaxation_and_ground_state": ["The learned potential PET-MAD, first guess at the structure, which DFT may not use (11 atoms): 13 s on 4 vCPUs (AMD EPYC).", "r²SCAN single point, 2 runs (11 atoms): 16 s (120 k-points, light settings) and 19 s (24 k-points, spin-polarised) on 4 vCPUs (AMD EPYC).", "r²SCAN single point, 18 runs (11 atoms): from 10 s (240 k-points) to 38 s (120 k-points, spin-polarised, light settings) on 16 vCPUs (AMD EPYC), summing to 7.1 min.", "r²SCAN relaxation (11 atoms, 135 k-points, 7 steps): 27 s on 16 vCPUs (AMD EPYC).", "r²SCAN single point with band energies (11 atoms, 135 k-points, bands at 204 k-points): 23 s on 16 vCPUs (AMD EPYC).", "r²SCAN single point with density of states (11 atoms, 72 k-points, 576-point k-mesh for the density of states): 15 s on 16 vCPUs (AMD EPYC).", "r²SCAN+SOC single point with density of states (11 atoms, 72 k-points, 576-point k-mesh for the density of states): 93 s on 16 vCPUs (AMD EPYC).", "Together these used 2.6 vCPU-hours."]}}